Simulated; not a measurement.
{"film": "amorphous Ga–Zn oxide (Ga:Zn = 1:1)", "defect": "one added H", "method": "Plane-wave PAW DFT in VASP 6.6.1, with the potentials In_d, Ga_d_GW, Zn, O and H, at 450 eV, in a periodic amorphous cell of about 72 metal atoms, made self-consistent at the one k-point (¼, ¼, ¼). Each run begins with a rough one in PBEsol, which in a charged cell gives a BRMIX warning, as it starts from neutral atoms. Every run is a single point at a structure that r²SCAN relaxed in our DFT code, in a cell that a learned potential had quenched. A defect's structure is a minimum from a search about one site. It needn't be the lowest there, nor its charge the stable one. The cell has one defect for about 100 O, and a uniform background cancels any charge. Its O are matched to the perfect film's by the least movement, which also names any vacant site, and a distance from the defect is from the nearest of that site and its H. r²SCAN and LAK are meta-GGAs, and HSE06 is a screened hybrid. A shift is a core electron's binding energy, as XPS sees it, less its element's mean in the perfect cell. An initial-state shift has no hole, and is that of the depth of r²SCAN's 1s level, for the metals too. A shift with the hole comes from the cost in total energy of taking an electron from one atom's O 1s, In 3d, Ga 2p or Zn 2p shell and out of the cell, while the valence electrons relax, without spin, and the atoms and the other core electrons are held. That cost less the 1s level's depth is set against its mean over eight O, or two atoms of that metal, drawn at random from the perfect cell, and the difference is added to the initial-state shift. A defect's cell is aligned with the perfect one on the levels of the half of the atoms that lie furthest from the defect. The atoms described are any hydroxyl's O, the nearest metal to any H on metal and, where electrons are trapped, the nearby metal or pair of metals whose spheres gain most s electrons in r²SCAN. Beside an H, those must also match the metals that hold the electrons in our DFT code. If that leaves no O or no metal, the most changed one is added, which is that within 4 Å whose 1s level the defect moves most, up or down. In, Ga and Zn count as bonded to O within 2.65, 2.35 and 2.5 Å, and to H within 2.45, 2.2 and 2.25, and H to O within 1.3.", "film's_making": "The film is modelled by 8 cubic, periodic and stoichiometric cells of 162 atoms, with no surface and no hydrogen of their own. A learned potential cooled each from a melt, at 10 K/ps from 1,900 to 700 K, at no pressure. r²SCAN relaxed the cells to zero pressure, though a cube keeps a shear stress of about 1 GPa, and aged them: it put a vacancy (neutral, and +2) or a proton at each O, or a hydride beside each metal atom, relaxed, undid that and relaxed again, and kept any form that was over 0.04 eV lower with no O–O or metal–metal bond. A wider search can still find lower ones. A sputtered or ALD film isn't made so, and its structure may differ.", "known_errors": "An initial-state shift can have the wrong sign beside a defect: in our first 450 or so defects, r²SCAN's hole added 0.4 to 1.0 eV at a hydroxyl, and took 0.3 to 1.0 eV from a metal with trapped electrons, 0.2 ± 0.1 from a hydride's metal and 0.1 ± 0.2 from an O beside a vacancy. Beside a charged defect that was alone, with no free carriers, the shifts would be roughly 0.2 eV higher for each positive charge and lower for each negative one, which can be 100% of them, and that isn't added. The few drawn atoms leave the zero of the shifts with a hole unsure by about 0.04 eV, or 8% of a shift of 0.5 eV. In five defects' cells, a cutoff of 600 eV or four k-points moved r²SCAN's shifts by at most 0.01 eV, or 2% of their mean size. Between gases, such shifts were within about 5% of those of PySCF with all electrons, though each metal had only two or three gases. No larger cell was tried, and no second code has repeated a film.", "lab_check": "Against hydroxyls' measured O 1s shifts in eight crystalline hydroxides and oxyhydroxides, r²SCAN's were 14% (0.16 eV) off on average, mostly too small, which passes our bar of 25%. LAK's and HSE06's were 12% off. In amorphous InGaZnO₄, ZnGa₂O₄ and ZnAl₂O₄, seven separations of O 1s from a metal's line, less the same in that metal's own oxide, were 92% (0.23 eV) off in r²SCAN, which misses that bar, though the sources themselves scatter by 0.1 to 0.3 eV. The shifts of metal–metal bonds in GaSe and InSe had the right sign and were 33% too small, but are too few for a test. No shift at a vacancy or a hydride was checked.", "series": "XPS shifts: added H atoms in amorphous Ga–Zn oxide (Ga:Zn = 1:1)", "cell": {"name": "cell 6, site 135", "atoms_with_no_defect": "Ga36 Zn36 O90", "side_Å": 12.66, "film's_density_g/cm³": 5.17}, "charge": "+1", "hydrogen_is": "a hydroxyl", "atoms_within_4_Å_of_the_defect_or_described_below,_by_their_numbers_in_this_cell,_xyz_in_Å": "H 162: 0.00 0.00 0.00; O 116: 0.65 -0.72 -0.07; O 113: 0.24 2.34 -0.57; Ga 28: 2.04 -0.61 1.19; O 88: -1.65 -0.21 1.94; Zn 38: 1.21 -1.27 -2.04; Ga 24: 1.73 1.68 -1.41; Zn 36: -0.62 -1.95 1.91; O 135: 1.15 0.52 -2.73; O 149: 2.85 0.98 -0.10; O 125: -1.27 -2.77 0.26; O 132: 1.20 -1.58 2.68; O 83: -2.22 -0.77 -2.38; Ga 22: -2.43 -2.08 -1.10; Zn 43: -1.57 2.84 -1.25; O 92: -2.67 2.29 0.19; O 110: 2.61 0.60 2.52; Ga 18: 0.65 3.56 0.76; Ga 3: 0.10 -3.63 -0.74; O 97: 0.29 -2.90 -2.38; Ga 21: -3.45 -0.47 1.57; O 94: 3.48 -1.52 0.73; Zn 46: -0.37 1.50 -3.57; Ga 16: -1.57 0.69 3.58; O 124: 0.17 1.23 3.80", "atoms": [{"line": "O 1s of atom 116", "is": "a hydroxyl's O", "neighbours_(and_how_many_O_each_metal_has)": "Ga at 1.88 Å (5 O), Zn at 2.12 Å (4 O); H at 0.970 Å", "from_the_defect_Å": 0.97, "in_the_perfect_film": "Ga at 1.80 Å (4 O), Zn at 1.98 Å (4 O), Ga at 2.02 Å (5 O)", "moved_from_there_Å": 0.63, "initial-state_shift_in_r²SCAN_eV": 1.02, "of_which_the_change_from_the_perfect_film_eV": 1.54, "shift_with_the_hole_eV": {"r²SCAN": 1.69, "LAK": 1.83, "HSE06": 1.74}}, {"line": "Ga 2p of atom 24", "is": "the most changed metal within 4 Å", "neighbours": "O at 1.82, 1.84, 1.85 and 1.85 Å; nearest metal Ga at 2.94 Å", "from_the_defect_Å": 2.8, "in_the_perfect_film": "O at 1.85, 1.90, 1.91, 1.96 and 2.02 Å; nearest metal Zn at 2.83 Å", "moved_from_there_Å": 0.33, "initial-state_shift_in_r²SCAN_eV": 0.27, "of_which_the_change_from_the_perfect_film_eV": 0.55, "shift_with_the_hole_eV": {"r²SCAN": 0.27, "LAK": 0.29, "HSE06": 0.28}}], "other_atoms_within_4_Å": {"columns": "the atom (and its neighbours), its distance from the defect in Å, its initial-state shift in r²SCAN, and the change in that from the perfect film, in eV", "rows": ["O 113 (Ga2Zn) 2.42 0.47 0.49", "Ga 28 (5 O, was 4 O) 2.44 0.15 0.34", "O 88 (Ga2Zn) 2.55 0.19 0.08", "Zn 38 (4 O) 2.69 0.41 0.42", "Zn 36 (4 O) 2.80 0.08 -0.04", "O 135 (GaZn3) 3.01 0.83 0.63", "O 149 (Ga3Zn) 3.01 0.42 0.57", "O 125 (Ga2Zn2, was Ga2Zn) 3.06 0.33 0.12", "O 132 (Ga2Zn2) 3.33 0.55 -0.16", "O 83 (Ga2Zn) 3.35 0.26 0.08", "Ga 22 (4 O) 3.38 0.30 0.07", "Zn 43 (4 O) 3.48 -0.05 0.17", "O 92 (GaZn2) 3.52 -0.46 0.07", "O 110 (Ga3) 3.68 0.18 0.04", "Ga 18 (4 O) 3.70 0.28 0.15", "Ga 3 (4 O) 3.71 -0.21 0.06", "O 97 (GaZn2) 3.76 0.04 0.10", "Ga 21 (4 O) 3.81 0.08 0.01", "O 94 (GaZn3) 3.87 -0.58 0.01", "Zn 46 (4 O) 3.89 0.52 0.22", "Ga 16 (4 O) 3.97 0.22 0.00", "O 124 (Ga2Zn) 4.00 0.18 -0.03"]}, "initial-state_shifts_in_r²SCAN_of_the_cell's_89_O_other_than_a_hydroxyl's": {"mean_change_from_the_perfect_film_of_the_12_within_4_Å_eV": 0.17, "greatest_eV": {"here": 1.06, "at_the_same_sites_in_the_perfect_film": 1.06}, "number_over_+0.8_eV": {"here": 2, "at_the_same_sites_in_the_perfect_film": 1}}, "rough_addition_to_the_shifts_beside_the_defect_if_it_were_alone,_with_no_background_or_free_carriers,_as_a_point_charge_in_the_film's_calculated_static_permittivity_eV": 0.24, "mean_seconds_for_one_hole_on_16_vCPUs,_with_the_last_two_starting_from_r²SCAN's_orbitals": {"the start in PBEsol": 256, "r²SCAN": 342, "LAK": 334, "HSE06": 2200}, "run_times": ["r²SCAN ground state, with core levels and field gradients, in VASP, 2 runs (162 to 163 atoms): 495 to 529 s each on 16 vCPUs (AMD EPYC, Intel Xeon).", "single points with a core hole in r²SCAN, then LAK, then HSE06, in VASP, 2 runs (163 atoms): 2,240 to 4,027 s each on 16 vCPUs (AMD EPYC, Intel Xeon).", "LAK ground state, with core levels and field gradients, in VASP (163 atoms): 599 s on 16 vCPUs (AMD EPYC).", "HSE06 ground state, with core levels and field gradients, in VASP (163 atoms): 3,152 s on 16 vCPUs (AMD EPYC)."]}